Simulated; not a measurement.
{"material": "amorphous SiO₂/largely crystalline HfO₂ with an oxide layer of 75% Ba and 25% Eu", "family": "dipole layers between amorphous silica and largely crystalline hafnia", "design": {"dopant": "Eu", "codopant": "Ba", "share": 75}, "added_cations_1e14_per_cm2": {"Ba": 5.44, "Eu": 1.81}, "method": "Learned potentials made this structure. NEP89 quenched the two films, and PET-MAD relaxed them, and then, with every mass set to 25 u, melted the middle of the stack at 5000 K, held it at 3200 K for 4.5 ps, cooled it to 1400 K in 9 ps and then to 100 K, and relaxed it. r²SCAN in VASP at 420 eV (PAW, Γ point, dipole correction) then relaxed it for up to 12 steps, towards 0.12 eV/Å. Atoms tagged 0 stayed where the potentials put them, and those tagged 2 moved as one body. A threshold shift is the vacuum step of a blank, which is the same stack with a layer of HfO₂, less this stack's. The learned potential is poor for open 4f shells, so it melted Y in place of Eu, and only the DFT relaxation tells the two apart. There Eu is trivalent, with its 4f electrons held in the core, so their levels are left out of the gap. Our DFT code has no PAW file of Eu, Gd or Yb with 4f in the core, so VASP calculated these cells. The undoped ones are our DFT code's.", "check_against_measurements": "This method missed its check: for six elements, differences between mean shifts were 0.32 V off, where 0.25 was allowed and predicting no change gives 0.44. That supports a large change's direction, and not its size. The other quantities are unchecked. No measured shift was compared for Ba. No measured shift was compared for Eu.", "limits": "There is no silicon channel, gate metal or fixed charge, and the layer was put at the interface by hand. The potentials have no explicit long-range electrostatics. PET-MAD's energies favour large dipoles more than r²SCAN's do, so it probably exaggerates differences between layers. The slab's free faces can set its gap. The melt's height is fixed by an assumed volume for each oxide, which the added thickness mostly repeats.", "note": "This is one small glass. Its step scatters from glass to glass by 0.6 to 1.2 V, depending on the layer, so only the mean of many is a prediction. A state's shares are of its weight inside VASP's PAW spheres, and another division would give other shares.", "zero_of_the_shifts": "The blank only adds HfO₂ to HfO₂, which should shift nothing, yet its vacuum step lies 0.26 ± 0.05 V from that of the stack with no layer, for an unknown cause. So the zero of these shifts is unsure by about that much, and those from the blank were mostly more negative than the measured ones.", "threshold_shift_of_all_cells_V": {"mean": -1.198, "standard_error": 0.086, "cells": 127, "mean_from_the_stack_with_no_layer": -0.934}, "r2SCAN": {"vacuum_step_hafnia_less_silica_eV": -0.041, "slab_gap_eV": 4.038, "highest_filled_state_shares": {"Si": 0.0, "O": 0.92, "Hf": 0.07, "Ba": 0.01, "Eu": 0.0}, "lowest_empty_state_shares": {"Si": 0.32, "O": 0.49, "Hf": 0.07, "Ba": 0.03, "Eu": 0.08}, "threshold_shift_V": -1.226, "largest_force_left_eV_per_angstrom": 0.245, "dopants": {"Ba": {"effective_coordination_number": 5.46, "oxygen_bond_angstrom": 2.72, "share_of_its_oxygens_on_Si": 0.34, "share_of_its_oxygens_on_Hf": 0.69}, "Eu": {"effective_coordination_number": 4.14, "oxygen_bond_angstrom": 2.267, "share_of_its_oxygens_on_Si": 0.38, "share_of_its_oxygens_on_Hf": 0.5}}, "Si_O_Si_bridges": 45, "oxygens_on_one_Si": 7, "O_O_bonds": 0}, "structure_from_the_learned_potentials": {"cell_angstrom": [10.5, 10.5, 30.0], "elements": "Si O Si O O O O O O Si O O Si O O O Si O O O Si O O O Si O O O O O Si O Si Si Si Si Si Si O O O O O Si Si O O O Si O O Si O Si Si O O Si O Si O O O O Si O O O O O Si O O O O Hf O O O O Hf O O Hf O Hf Hf O O O O O Hf O Hf O Hf O Hf Hf Hf O Hf O Hf O Hf O Hf O O Hf O O Hf O Hf O O O O O O Hf Hf Hf Hf O O O O Hf O O O O O O O O O Hf O O Ba O O Eu Ba Ba O Eu Ba O Ba O O O Ba O O", "tags": "11010110011110111000000011111010111100011100100100101001100110111001000112222112122212121111211211121212221122211211221112111221122222221111221211111111111111111", "positions_angstrom": [[0.269, 5.408, 12.206], [9.591, 10.299, 11.819], [9.562, 9.841, 6.698], [1.295, 9.271, 12.594], [8.583, 8.67, 6.09], [1.465, 4.258, 12.401], [10.32, 2.125, 12.155], [3.155, 3.699, 8.253], [9.185, 4.072, 5.993], [4.461, 6.412, 11.245], [2.478, 8.613, 10.356], [2.076, 1.107, 12.271], [6.425, 8.41, 9.72], [2.905, 9.26, 7.985], [3.409, 0.559, 10.03], [6.009, 3.416, 10.104], [3.458, 9.534, 9.449], [1.441, 1.63, 7.688], [7.373, 2.01, 6.172], [2.531, 6.176, 7.703], [7.741, 3.559, 6.624], [5.068, 5.57, 7.982], [2.299, 7.861, 5.762], [6.284, 1.317, 8.444], [0.551, 0.349, 12.668], [1.408, 2.817, 10.0], [9.603, 5.374, 13.326], [3.525, 8.919, 14.771], [7.224, 0.564, 12.72], [8.574, 0.166, 7.714], [3.546, 1.071, 11.578], [7.752, 3.458, 8.279], [5.721, 0.289, 13.442], [7.044, 2.447, 9.342], [5.499, 3.574, 11.621], [8.088, 0.229, 11.344], [7.122, 0.737, 7.187], [2.515, 6.272, 6.085], [0.587, 4.054, 7.708], [4.634, 0.031, 12.235], [6.708, 3.382, 12.647], [3.564, 5.77, 10.055], [2.121, 0.061, 5.784], [1.067, 1.28, 6.119], [5.011, 8.46, 15.101], [4.037, 5.784, 5.608], [10.129, 0.573, 5.785], [10.09, 4.504, 10.965], [3.575, 5.255, 8.537], [0.416, 9.106, 7.209], [7.962, 1.567, 10.393], [7.108, 8.424, 6.788], [0.86, 6.867, 11.826], [5.492, 5.781, 6.422], [1.964, 9.177, 6.659], [7.399, 9.365, 10.664], [5.036, 9.123, 9.342], [1.657, 3.068, 8.425], [7.347, 8.009, 8.348], [0.64, 3.257, 11.337], [5.866, 7.182, 10.724], [6.373, 9.893, 6.629], [3.458, 7.279, 12.208], [4.99, 5.089, 12.039], [2.013, 8.061, 11.812], [0.985, 2.749, 5.41], [1.237, 5.369, 5.537], [4.219, 2.564, 11.763], [6.233, 7.219, 6.156], [6.572, 4.59, 6.096], [0.334, 4.105, 6.107], [5.633, 6.913, 14.913], [7.926, 4.732, 19.582], [2.358, 8.114, 22.769], [0.595, 3.18, 24.584], [4.107, 7.0, 23.056], [5.853, 5.594, 22.57], [9.274, 8.231, 15.12], [2.873, 3.659, 16.265], [7.611, 0.374, 24.521], [6.079, 5.529, 20.403], [4.103, 3.184, 24.583], [0.602, 0.372, 24.527], [4.101, 1.749, 23.058], [6.424, 10.029, 19.609], [0.607, 6.997, 23.063], [9.173, 1.118, 20.226], [7.599, 3.183, 24.58], [7.545, 1.834, 21.017], [0.469, 4.734, 19.422], [0.439, 5.798, 16.599], [5.107, 8.457, 16.742], [9.349, 4.333, 24.157], [8.023, 5.798, 16.59], [6.012, 1.566, 19.627], [2.345, 0.337, 22.572], [9.51, 7.229, 16.752], [7.754, 8.345, 17.413], [7.631, 8.445, 19.387], [2.349, 4.332, 24.158], [2.33, 5.722, 20.219], [5.851, 2.865, 22.762], [0.656, 8.65, 19.354], [4.1, 5.624, 24.524], [0.597, 1.747, 23.055], [4.113, 8.432, 24.584], [9.476, 5.699, 20.341], [0.396, 8.744, 17.391], [5.852, 4.334, 24.152], [7.607, 8.433, 24.582], [5.858, 8.117, 22.761], [6.274, 6.733, 16.971], [0.395, 1.945, 20.87], [9.35, 5.593, 22.577], [2.285, 1.8, 20.154], [5.111, 1.925, 17.9], [9.36, 9.585, 24.153], [9.36, 8.115, 22.769], [4.215, 1.334, 20.699], [10.148, 2.95, 17.026], [9.286, 9.678, 19.846], [0.612, 8.43, 24.59], [0.64, 6.946, 20.957], [4.05, 3.659, 18.228], [1.173, 4.093, 17.401], [7.602, 1.749, 23.051], [5.86, 9.582, 24.153], [5.551, 3.722, 19.745], [2.268, 2.325, 18.273], [5.854, 0.34, 22.57], [7.598, 5.626, 24.53], [7.607, 7.0, 23.057], [4.104, 0.374, 24.526], [2.348, 2.861, 22.772], [9.356, 0.34, 22.566], [2.343, 5.589, 22.574], [2.331, 7.605, 19.183], [5.423, 4.908, 17.204], [2.996, 3.77, 20.227], [6.052, 7.028, 19.004], [0.601, 5.622, 24.534], [2.358, 9.583, 24.158], [0.266, 0.618, 14.236], [9.349, 2.867, 22.764], [5.093, 3.917, 14.798], [2.803, 5.3, 18.268], [5.112, 1.338, 14.457], [8.678, 3.248, 13.473], [8.086, 7.597, 13.171], [4.083, 9.124, 20.314], [9.441, 7.196, 18.988], [8.138, 3.621, 17.372], [8.95, 0.204, 16.066], [1.732, 10.316, 19.664], [2.702, 0.874, 15.617], [7.826, 2.916, 15.339], [7.654, 6.957, 20.958], [6.098, 9.368, 14.216], [2.536, 7.278, 16.571], [4.187, 6.465, 20.898], [8.117, 1.662, 18.588]]}, "structure_after_r2SCAN": {"cell_angstrom": [10.5, 10.5, 30.0], "elements": "Si O Si O O O O O O Si O O Si O O O Si O O O Si O O O Si O O O O O Si O Si Si Si Si Si Si O O O O O Si Si O O O Si O O Si O Si Si O O Si O Si O O O O Si O O O O O Si O O O O Hf O O O O Hf O O Hf O Hf Hf O O O O O Hf O Hf O Hf O Hf Hf Hf O Hf O Hf O Hf O Hf O O Hf O O Hf O Hf O O O O O O Hf Hf Hf Hf O O O O Hf O O O O O O O O O Hf O O Ba O O Eu Ba Ba O Eu Ba O Ba O O O Ba O O", "tags": "11010110011110111000000011111010111100011100100100101001100110111001000112222112122212121111211211121212221122211211221112111221122222221111221211111111111111111", "positions_angstrom": [[0.355, 5.326, 12.26], [9.646, 10.219, 11.76], [9.562, 9.841, 6.698], [1.349, 9.221, 12.579], [8.583, 8.67, 6.09], [1.555, 4.169, 12.428], [10.493, 1.972, 12.022], [3.155, 3.699, 8.253], [9.185, 4.072, 5.993], [4.503, 6.357, 11.252], [2.509, 8.54, 10.34], [2.226, 1.0, 12.353], [6.438, 8.379, 9.728], [2.905, 9.26, 7.985], [3.464, 0.496, 10.066], [6.056, 3.4, 10.128], [3.479, 9.489, 9.453], [1.441, 1.63, 7.688], [7.373, 2.01, 6.172], [2.531, 6.176, 7.703], [7.741, 3.559, 6.624], [5.068, 5.57, 7.982], [2.299, 7.861, 5.762], [6.284, 1.317, 8.444], [0.606, 0.303, 12.62], [1.504, 2.787, 9.989], [9.702, 5.238, 13.379], [3.802, 8.808, 14.836], [7.317, 0.564, 12.695], [8.574, 0.166, 7.714], [3.672, 0.979, 11.622], [7.752, 3.458, 8.279], [5.85, 0.202, 13.44], [7.068, 2.43, 9.351], [5.583, 3.534, 11.664], [8.149, 0.181, 11.315], [7.122, 0.737, 7.187], [2.515, 6.272, 6.085], [0.587, 4.054, 7.708], [4.777, -0.089, 12.215], [6.83, 3.373, 12.652], [3.579, 5.744, 10.06], [2.121, 0.061, 5.784], [1.067, 1.28, 6.119], [5.3, 8.393, 15.17], [4.037, 5.784, 5.608], [10.129, 0.573, 5.785], [10.19, 4.441, 10.99], [3.575, 5.255, 8.537], [0.416, 9.106, 7.209], [8.008, 1.526, 10.36], [7.108, 8.424, 6.788], [0.93, 6.787, 11.858], [5.492, 5.781, 6.422], [1.964, 9.177, 6.659], [7.407, 9.345, 10.648], [5.047, 9.064, 9.312], [1.657, 3.068, 8.425], [7.347, 8.009, 8.348], [0.756, 3.207, 11.326], [5.892, 7.134, 10.706], [6.373, 9.893, 6.629], [3.51, 7.242, 12.207], [5.027, 5.037, 12.045], [2.061, 8.001, 11.81], [0.985, 2.749, 5.41], [1.237, 5.369, 5.537], [4.347, 2.469, 11.803], [6.233, 7.219, 6.156], [6.572, 4.59, 6.096], [0.334, 4.105, 6.107], [5.951, 6.862, 14.912], [8.292, 4.525, 19.544], [2.763, 7.861, 22.688], [1.0, 2.928, 24.503], [4.512, 6.747, 22.975], [6.258, 5.341, 22.489], [9.531, 8.003, 15.064], [3.133, 3.451, 16.185], [8.016, 0.121, 24.44], [6.458, 5.326, 20.358], [4.508, 2.932, 24.502], [1.006, 0.119, 24.446], [4.506, 1.496, 22.977], [6.873, 9.811, 19.566], [1.012, 6.744, 22.982], [9.601, 0.808, 20.226], [8.004, 2.93, 24.499], [7.968, 1.596, 20.952], [0.83, 4.486, 19.375], [0.778, 5.566, 16.562], [5.436, 8.328, 16.803], [9.754, 4.08, 24.076], [8.324, 5.612, 16.544], [6.454, 1.328, 19.598], [2.75, 0.084, 22.492], [9.848, 7.006, 16.684], [8.122, 8.137, 17.383], [8.049, 8.205, 19.355], [2.754, 4.079, 24.077], [2.704, 5.468, 20.172], [6.256, 2.612, 22.682], [1.04, 8.376, 19.268], [4.504, 5.371, 24.443], [1.002, 1.494, 22.974], [4.518, 8.18, 24.503], [9.858, 5.465, 20.287], [0.763, 8.472, 17.316], [6.257, 4.081, 24.071], [8.012, 8.18, 24.501], [6.262, 7.864, 22.68], [6.615, 6.578, 16.957], [0.803, 1.674, 20.809], [9.755, 5.34, 22.496], [2.682, 1.517, 20.087], [5.718, 1.851, 17.834], [9.765, 9.332, 24.072], [9.765, 7.862, 22.688], [4.623, 1.072, 20.542], [10.496, 2.74, 16.915], [9.707, 9.386, 19.81], [1.017, 8.177, 24.509], [1.021, 6.694, 20.885], [4.434, 3.42, 18.263], [1.512, 3.868, 17.355], [8.007, 1.496, 22.97], [6.265, 9.329, 24.072], [5.909, 3.527, 19.758], [2.719, 2.055, 18.21], [6.259, 0.087, 22.489], [8.003, 5.373, 24.448], [8.012, 6.747, 22.976], [4.508, 0.121, 24.445], [2.753, 2.608, 22.691], [9.76, 0.087, 22.485], [2.748, 5.336, 22.493], [2.7, 7.326, 19.104], [5.708, 4.806, 17.221], [3.347, 3.504, 20.18], [6.452, 6.85, 18.982], [1.006, 5.369, 24.453], [2.763, 9.33, 24.077], [0.237, 0.602, 14.166], [9.754, 2.614, 22.683], [5.35, 3.716, 14.891], [3.161, 5.02, 18.234], [5.164, 1.23, 14.423], [8.844, 3.0, 13.489], [8.229, 7.467, 13.181], [4.503, 8.849, 20.148], [9.815, 6.937, 18.91], [8.424, 3.382, 17.379], [9.087, -0.024, 16.08], [2.092, 10.05, 19.588], [2.733, 0.763, 15.505], [7.97, 2.61, 15.349], [8.062, 6.725, 20.902], [6.335, 9.329, 14.24], [2.9, 6.98, 16.506], [4.564, 6.222, 20.819], [8.599, 1.37, 18.573]]}, "run_times": ["melt and quench of 2 cells with the learned potential PET-MAD, 64 runs (161 atoms): 1,944 to 5,264 s each on 4 vCPUs (AMD EPYC, Intel Xeon).", "r²SCAN relaxation in VASP, 128 runs (161 atoms): 1,142 to 6,429 s each on 16 vCPUs (AMD EPYC, Intel Xeon).", "HSE06 single point in VASP, 4 runs (161 atoms): 1,401 to 2,580 s each on 16 vCPUs (AMD EPYC)."]}